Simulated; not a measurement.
{"subject": "Diffusion of one Sb adatom on bare NiSi(010), in the setting Pnma, whose b is the shortest axis", "series": ["Adatoms on bare NiSi(010), in the setting Pnma, whose b is the shortest axis, in which the adatom changes", "Sb adatoms on bare faces of compounds and semiconductors, in which the substrate changes"], "substrate": "The cell has Ni₄₀Si₄₀ and one adatom, in 10.18 × 11.09 Å at 90°, and is 22.1 Å high. The slab was cut from the bulk crystal, with 5 atomic layers. The lowest 2 are held at the bulk's places. Its lattice constants are r²SCAN+rVV10's. This five-layer slab takes a (1×2) distortion of up to 0.5 Å, which is calculated and not a measured one, and an adsorbate can change it. So a structure in which the slab's atoms have moved far can count some of that gain as binding. The clean slab was relaxed in each semilocal method, also from one random shake, which found nothing lower by over 0.02 eV.", "method": {"r²SCAN+rVV10": "Plane-wave PAW in the DFT code, with a cutoff of 510 eV (the middle of a smooth one), 3 × 3 k-points centred on Γ, Gaussian smearing of 0.15 eV extrapolated to zero, and a dipole correction. Sites and saddles were run without spin, unless a test of each found a lower magnetic state. Each site and saddle is converged to 0.03 eV/Å on DFT's own forces, and each saddle's DFT curvature along its path is negative or nearly zero, unless a doubt says otherwise. Forces had an SCF tolerance of 1e-6 eV an atom, which is looser than the default. Each energy had the default, and the program's search for lower electronic states.", "rev-vdW-DF2": "Converged in the same way in the same cell, with a cutoff of 420 eV. r²SCAN+rVV10's points didn't give its barriers, so it had a search of its own, from those paths.", "RPBE": "Converged in the same way in the same cell, with a cutoff of 420 eV. r²SCAN+rVV10's points didn't give its barriers, so it had a search of its own, from those paths.", "search": "The learned potential PET-OMat-S v1.0.0 and then PET-MAD-S v1.6.0, corrected to this case's 69 r²SCAN+rVV10 points, proposed the structures. From 25 unlike places it found 10 sites and traced 24 paths between sites. Exchange with the surface's atoms isn't covered. Every energy here is DFT's, but which sites a saddle joins, and the stability of each point in other directions, rest on that corrected potential.", "left_out": "The energies have no zero-point or thermal part, and no spin–orbit coupling. The cell is neutral, and the surface has no defects but those named."}, "known_errors": ["Against 87 measured barriers on flat faces, mostly of metals, r²SCAN+rVV10's median error is 26% (0.08 eV), more often too high than too low, which misses our mark of 20%. Between cases that share an adatom or a substrate and differ by over 0.1 eV, it has the right order in 169 of 186 pairs, with a mean error of 47% of the mean difference. The measurements have errors too, and those of different laboratories sometimes differ severalfold. Only 9 of them aren't on metals (Ge(001), Si(001), TiO2(110), graphene), and there the median error is 31% (0.09 eV), or 26% in PBEsol.", "Against 26 measured adsorption energies of metal atoms, nearly all on metals, r²SCAN+rVV10's median error is 26% (0.53 eV; always guessing the measured median gives 15%), and it binds too strongly in 21. That misses our mark of 10%.", "A harder search from other starts, begun on another potential, was made for 19 random cases of this sort (4 slower ones, on the less symmetric faces above all, had not ended, and may do worse). It changed 1 of 18 barriers by over 0.03 eV (+0.12 eV), and 3 more had a value in only one of the searches. Rearranged structures are only met by chance, and it met one over 0.1 eV below the usual search's lowest in 4 of those cases. In one its lowest site was 0.1 eV (3%) lower.", "Thicker or wider slabs of this sort weren't tried with an adatom."], "meanings": "An adsorption energy is from the clean slab and the free atom, and is negative where the atom binds. A barrier for hopping is the highest saddle on the lowest route that was found from the adatom's lowest site to a copy of it, less that site's energy. A structure counts as rearranged, and not as a site, if an atom of the slab has left its place, or if the adatom lies over 2 Å below where it would touch the slab from above (by covalent radii).", "doubts": ["Some of these results are doubtful; see the notes after them."], "energies_eV": {"barrier for hopping, in the easiest direction": {"r²SCAN+rVV10": 0.529, "rev-vdW-DF2": 0.465, "RPBE": 0.459}, "barrier for hopping, in any other direction": {"r²SCAN+rVV10": 0.774, "rev-vdW-DF2": 0.639, "RPBE": 0.677}, "adsorption energy": {"r²SCAN+rVV10": -3.848, "rev-vdW-DF2": -3.832, "RPBE": -3.18}}, "agreement_between_methods": ["The barrier for hopping spans 0.070 eV among these 3 methods, or 14% of their mean size.", "The adsorption energy spans 0.668 eV among these 3 methods, or 18% of their mean size.", "They agree on the sign of each energy that more than one of them gives."], "rates_per_second": {"about": "At 25, 100, 250 and 400 °C, for crossing one copy of that saddle from the site that its barrier counts from, by transition-state theory with no tunnelling or recrossing. Every method takes r²SCAN+rVV10's prefactors, which treat the adatom alone, on a held slab, as a quantum harmonic oscillator. The prefactors haven't been checked against measurements, and an error of 0.1 eV in a barrier changes a rate 49-fold at 25 °C and 5.6-fold at 400 °C.", "hopping, in the easiest direction": {"prefactor": "2.5e12, 2.4e12, 2.4e12, 2.4e12 (from vibrations of 2.3, 3.6 and 4.5 THz at the site, and 3.3 and 4.5 THz across the saddle)", "r²SCAN+rVV10": "2.8e3, 1.8e5, 2.0e7, 2.7e8", "rev-vdW-DF2": "3.4e4, 1.3e6, 8.1e7, 8.0e8", "RPBE": "4.3e4, 1.5e6, 9.2e7, 8.9e8", "fastest_over_slowest": "15, 8.8, 4.7, 3.3"}, "hopping, in any other direction": {"prefactor": "2.7e12, 2.7e12, 2.7e12, 2.7e12 (from vibrations of 2.3, 3.6 and 4.5 THz at the site, and 2.8 and 4.8 THz across the saddle)", "r²SCAN+rVV10": "2.2e-1, 9.5e1, 9.4e4, 4.3e6", "rev-vdW-DF2": "4.3e1, 6.3e3, 1.9e6, 4.4e7", "RPBE": "9.8e0, 1.9e3, 8.1e5, 2.3e7", "fastest_over_slowest": "1.9e2, 67, 20, 10"}}, "routes_in_r²SCAN+rVV10": {"barrier for hopping, in the easiest direction": "On the corrected potential the route has 4 moves, of 1.1, 2.2, 1.1 and 2.2 Å, and advances by (-5.1, 0.0) Å.", "barrier for hopping, in any other direction": "On the corrected potential the route has 12 moves, of 1.1, 1.6, 1.2, 1.7, 1.6, 2.2, 1.1, 1.6, 1.7, 1.2, 1.6 and 2.2 Å, and advances by (-5.1, 11.1) Å."}, "sites_and_saddles_in_r²SCAN+rVV10": {"lowest site": {"nearest_neighbours_A": "1 Si at 2.53, 1 Ni at 2.59, 1 Si at 2.60", "height_over_the_clean_slab's_outermost_atom_A": 1.79, "most_displaced_atom_of_the_slab": "Si, by 0.59 Å", "adatom's_Bader_charge_e": 0.04, "adatom's_Hirshfeld_moment_muB": 0.0, "change_in_the_work_function_eV": 0.04, "atoms_around_the_adatom_A": "Sb 0.00 0.00 0.00; Si 1.85 -0.39 -1.68; Ni 0.05 -1.84 -1.83; Si -0.81 1.79 -1.70; Ni 0.16 0.36 -3.36; Si -3.33 -0.39 -1.78; Si -1.50 -1.19 -3.36; Ni -2.49 -2.53 -1.86; Ni 2.62 -2.52 -1.94"}, "saddle of the hop in the easiest direction": {"energy_over_the_lowest_site_eV": 0.529, "nearest_neighbours_A": "1 Si at 2.54, 1 Si at 2.58", "height_over_the_clean_slab's_outermost_atom_A": 1.95, "most_displaced_atom_of_the_slab": "Si, by 0.55 Å", "adatom's_Bader_charge_e": -0.04, "adatom's_Hirshfeld_moment_muB": 0.0, "change_in_the_work_function_eV": 0.03, "adatom's_rough_share_of_the_motion_along_the_path": 0.91, "atoms_around_the_adatom_A": "Sb 0.00 0.00 0.00; Si 1.04 -1.25 -1.96; Si -1.49 0.87 -1.91; Ni -0.69 -2.70 -1.99; Ni 1.82 2.24 -1.95; Ni -0.56 -0.51 -3.61; Ni -0.70 3.02 -2.05; Si 0.30 1.67 -3.55; Ni 1.99 0.14 -3.58"}, "saddle of the hop in another direction": {"energy_over_the_lowest_site_eV": 0.774, "nearest_neighbours_A": "1 Ni at 2.49, 1 Ni at 2.51, 1 Si at 2.80", "height_over_the_clean_slab's_outermost_atom_A": 1.94, "most_displaced_atom_of_the_slab": "Si, by 0.20 Å", "adatom's_Bader_charge_e": 0.18, "adatom's_Hirshfeld_moment_muB": 0.0, "change_in_the_work_function_eV": -0.11, "adatom's_rough_share_of_the_motion_along_the_path": 0.88, "atoms_around_the_adatom_A": "Sb 0.00 0.00 0.00; Ni 1.47 0.14 -2.01; Ni -1.21 -0.79 -2.05; Si 0.55 -2.13 -1.75; Si -1.92 1.46 -1.87; Si 0.70 2.59 -1.93; Si -0.13 0.23 -3.67; Si 3.32 1.52 -1.99"}, "other site 1": {"energy_over_the_lowest_site_eV": 0.055, "nearest_neighbours_A": "1 Ni at 2.57, 1 Si at 2.61, 1 Si at 2.71", "height_over_the_clean_slab's_outermost_atom_A": 1.47, "most_displaced_atom_of_the_slab": "Si, by 0.14 Å", "adatom's_Bader_charge_e": 0.12, "adatom's_Hirshfeld_moment_muB": 0.0, "change_in_the_work_function_eV": -0.14, "atoms_around_the_adatom_A": "Sb 0.00 0.00 0.00; Ni 1.01 1.88 -1.44; Si 0.16 -2.19 -1.40; Si -2.27 0.50 -1.38; Ni 1.12 -0.49 -2.86; Si 2.82 0.56 -1.41; Si -0.51 1.16 -2.99; Ni -1.39 -1.10 -2.97; Ni -1.49 2.78 -1.58"}, "other site 2": {"energy_over_the_lowest_site_eV": 0.055, "nearest_neighbours_A": "1 Ni at 2.57, 1 Si at 2.61, 1 Si at 2.71", "height_over_the_clean_slab's_outermost_atom_A": 1.47, "most_displaced_atom_of_the_slab": "Si, by 0.90 Å, with its neighbours 1 Ni at 2.31, 1 Ni at 2.34, 1 Ni at 2.35, 1 Ni at 2.54, 1 Ni at 2.56 Å", "adatom's_Bader_charge_e": 0.12, "adatom's_Hirshfeld_moment_muB": 0.0, "change_in_the_work_function_eV": -0.14, "atoms_around_the_adatom_A": "Sb 0.00 0.00 0.00; Ni 1.00 -1.88 -1.44; Si 0.16 2.19 -1.40; Si -2.28 -0.50 -1.38; Ni 1.12 0.49 -2.86; Si 2.81 -0.56 -1.41; Si -0.52 -1.16 -2.99; Ni -1.39 1.10 -2.98; Ni -1.49 -2.78 -1.58"}}, "in_the_other_searches": {"rev-vdW-DF2": {"lowest site": {"nearest_neighbours_A": "1 Ni at 2.59, 1 Si at 2.63, 1 Si at 2.73", "size_of_the_adatom's_moment_muB": 0.0}, "saddle of the easiest hop": {"nearest_neighbours_A": "1 Si at 2.56, 1 Si at 2.59", "size_of_the_adatom's_moment_muB": 0.0}}, "RPBE": {"lowest site": {"nearest_neighbours_A": "1 Ni at 2.62, 1 Si at 2.65, 1 Si at 2.74", "size_of_the_adatom's_moment_muB": 0.0}, "saddle of the easiest hop": {"nearest_neighbours_A": "1 Si at 2.57, 1 Si at 2.65", "size_of_the_adatom's_moment_muB": 0.0}}}, "clean_surface": {"work_function_eV": {"r²SCAN+rVV10": 4.83, "rev-vdW-DF2": 4.97, "RPBE": 4.65}, "top_layer's_d_band_centre_from_the_Fermi_level_eV": {"r²SCAN+rVV10": {"Ni": -1.93}}}, "free_atom": {"moment_muB": {"r²SCAN+rVV10": 3.0, "rev-vdW-DF2": 3.0, "RPBE": 3.0}}, "notes_on_the_results": {"doubts": ["At the lowest site an atom far from the adatom has moved by 0.5 Å, so its energy probably depends on the cell's size.", "At the saddle of the hop in the easiest direction an atom far from the adatom has moved by 0.5 Å, so its energy probably depends on the cell's size.", "At the other site 2 an atom far from the adatom has moved by 0.9 Å, so its energy probably depends on the cell's size."]}, "run_times": ["r²SCAN+rVV10 relaxation of a clean slab (80 atoms): 416 s on 16 vCPUs (AMD EPYC).", "search for sites and paths on the learned potential PET-OMat-S v1.0.0 (81 atoms): 645 s on 8 vCPUs (Intel Xeon).", "r²SCAN+rVV10 single points that steer the search in the DFT code, 13 runs (81 atoms): 12 to 29 s each on one H100.", "search for sites and paths on the learned potential PET-MAD-S v1.6.0, corrected to the DFT points so far, 14 runs (81 atoms): 228 to 2,809 s each on 16 vCPUs (AMD EPYC, Intel Xeon).", "r²SCAN+rVV10 points that settle a minimum, and its search for lower states, in the DFT code, 4 runs (81 atoms): 39 to 45 s each on one H100.", "r²SCAN+rVV10 points that settle a saddle, and its search for lower states, in the DFT code, 5 runs (81 atoms): 44 to 84 s each on one H100.", "r²SCAN+rVV10 single point of a clean slab, with the search for lower states, in the DFT code (80 atoms): 361 s on 16 vCPUs (AMD EPYC).", "r²SCAN+rVV10 states of a free atom in the DFT code (1 atoms): 122 s on 8 vCPUs (AMD EPYC).", "r²SCAN+rVV10 single points for the adatom's vibrations in the DFT code, 3 runs (81 atoms): 22 to 24 s each on one H100.", "rev-vdW-DF2 relaxation of a clean slab, 2 runs (80 atoms): 69 to 359 s each on 16 vCPUs (AMD EPYC).", "rev-vdW-DF2 single point of a clean slab, with the search for lower states, in the DFT code (80 atoms): 268 s on 16 vCPUs (AMD EPYC).", "rev-vdW-DF2 states of a free atom in the DFT code (1 atoms): 35 s on 8 vCPUs (Intel Xeon).", "rev-vdW-DF2 points that settle a saddle, and its search for lower states, in the DFT code, 5 runs (81 atoms): 30 to 44 s each on one H100.", "rev-vdW-DF2 points that settle a minimum, and its search for lower states, in the DFT code, 4 runs (81 atoms): 34 to 38 s each on one H100.", "rev-vdW-DF2 single points that steer the search in the DFT code, 7 runs (81 atoms): 9 to 25 s each on one H100.", "RPBE relaxation of a clean slab, 2 runs (80 atoms): 72 to 284 s each on 16 vCPUs (AMD EPYC).", "RPBE single point of a clean slab, with the search for lower states, in the DFT code (80 atoms): 242 s on 16 vCPUs (AMD EPYC).", "RPBE states of a free atom in the DFT code (1 atoms): 14 s on 8 vCPUs (AMD EPYC).", "RPBE points that settle a saddle, and its search for lower states, in the DFT code, 5 runs (81 atoms): 30 to 38 s each on one H100.", "RPBE points that settle a minimum, and its search for lower states, in the DFT code, 4 runs (81 atoms): 33 to 48 s each on one H100.", "RPBE single points that steer the search in the DFT code, 7 runs (81 atoms): 13 to 21 s each on one H100."]}